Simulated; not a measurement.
{"formula": "BaGaIO6", "space_group": "P312", "property": "spin–orbit splittings at the band edges", "method": {"name": "r²SCAN with spin–orbit coupling", "program": "dft", "known_error": "In our tests on 11 semiconductors with no atom heavier than tellurium, r²SCAN's split-off energies were typically 5% under the measured ones (in Carrier and Wei, arXiv:cond-mat/0403409), while its gaps are usually too narrow, and its spin splittings have had only one test against measurement (Sakano et al., arXiv:1205.3005)."}, "notes": ["The bands, and so the gap, were made self-consistent with spin–orbit coupling, with no atom moved.", "Coordinates of k are in the reciprocal axes of the conventional cell.", "The remaining notes are on the crystal's structure and ground state.", "The gap in r²SCAN is typically 20 to 30% too narrow, by our tests."], "values": {"r²SCAN_gap_without_the_coupling_eV": 3.3, "r²SCAN_gap_with_the_coupling_eV": 3.29, "valence_top_at": "near k = (0.16, 0.12, 0.08)", "conduction_bottom_at": "Γ", "valence_spin_splitting_meV": 29, "conduction_spin_splitting_meV": 0, "conduction_spin_splitting_coefficient_α_eV_Å": "under 0.05"}, "structure": {"cell": {"a": 5.163, "c": 5.813}, "sites": [["Ba", "1a", 0, 0, 0], ["Ga", "1d", "1/3", "2/3", 0.5], ["I", "1f", "2/3", "1/3", 0.5], ["O", "6l", 0.3911, 0.0144, 0.6866]], "relaxed_in": "r²SCAN", "starting_structure": "a calculated one from the Alexandria database"}, "ground_state": {"method": "r²SCAN", "program": "dft", "energy_above_hull_meV_per_atom": 0, "magnetic_order": "none"}, "notes_on_the_results": {"notes": ["Without the coupling, neither edge is a threefold level that lies clear of the other bands, so no split-off energy is given.", "Spins at the valence edge: the band's two branches lie 29 meV apart. The edge is a valley away from the k-points at which time reversal makes them meet, so it has no linear coefficient. Of such points the band comes nearest to the edge at Γ, 73 meV lower, near which its branches part by 2αk, with α of 0.21 eV Å along [0 0 1] and next to nothing across it.", "Spins at the conduction edge: the band's two branches lie within 1 meV of each other. Near Γ they have no splitting that is linear in k, or one with a coefficient under 0.05 eV Å."]}, "run_times": {"this_property": ["r²SCAN+SOC single point with band energies (9 atoms, 81 k-points, with a search for the band edges over many further k-points): 35 s on 16 vCPUs (Intel Xeon)."]}}